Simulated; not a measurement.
{"formula": "MgCo5(P2O7)4", "space_group": "P-1", "property": "orbital make-up of the electronic states", "method": {"name": "r²SCAN+U (U = 2.3 eV on Co), with Löwdin's projections of the states", "program": "our DFT code", "known_error": "In our tests on eleven compounds of Cr to Ni, VASP's U, which acts on other orbitals than our DFT code's, gave the d states 1 to 9 points more of the valence edge, in one made the lowest empty state another band's, and moved the d states' centre up by up to 0.4 eV and the anion's p down by up to 0.6 in the five where those were compared, while another choice of orbitals often changes a share by 10 to 60% of itself."}, "notes": ["Our DFT code projects the states on free atoms' orbitals, made orthogonal by Löwdin's method, and our own script averages over energy, so counts and shares are approximate.", "A shell's centre is the mean energy of the middle 80% of its filled states, over all its element's atoms, and its marks are the means around their 10% and 90% points. Its count includes its share of the bonds, so a formally empty shell has one too.", "What a shell has below the lowest energy that is counted, as in the 2s bands of N, O and F, is left out, so its count can be short.", "Energies are from the valence-band top, and states are counted down to −12 eV. A shell may have gaps between its marks, so its centre is a mean and needn't be a level. Weight in a distant band can pull a mark far out, and the centre too.", "The U lowers the filled states of the shell that it acts on and raises the empty ones, so these figures depend on its size.", "The shares of the highest filled and the lowest empty state are means over any states that are degenerate with them. Those within 0.3 eV can differ, since a flatter band nearby can outweigh that state.", "The rest of the states lies in shells that aren't named, such as most elements' outer s, or in no orbital, as between the atoms. Most metals' empty p shells aren't projected on, so their neighbours' counts and shares take in part of that weight.", "The remaining notes are on the crystal's structure and ground state.", "In our tests on oxides, the gap in r²SCAN with a U missed measured ones by 0.5 eV on average, and was about as often too wide as too narrow.", "r²SCAN+U can choose the wrong magnetic order, or give one to a crystal that really has none."], "caution": "The crystal's structure or ground state is in some doubt; see the notes after the results.", "structure": {"cell": {"a": 7.479, "b": 7.859, "c": 9.741, "alpha": 75.47, "beta": 87.68, "gamma": 88.77}, "sites": [["Mg", "1a", 0, 0, 0], ["Co", "1f", 0.5, 0, 0.5], ["Co", "2i", 0.2274, 0.6758, 0.5688], ["Co", "2i", 0.3004, 0.5897, 0.1187], ["P", "2i", 0.1084, 0.3584, 0.8003], ["P", "2i", 0.1656, 0.3069, 0.5149], ["P", "2i", 0.3339, 0.8943, 0.235], ["P", "2i", 0.4476, 0.7714, 0.8185], ["O", "2i", 0.0106, 0.2727, 0.4236], ["O", "2i", 0.0634, 0.549, 0.1619], ["O", "2i", 0.0653, 0.2864, 0.6648], ["O", "2i", 0.1548, 0.2035, 0.9175], ["O", "2i", 0.1631, 0.9389, 0.1606], ["O", "2i", 0.2321, 0.4963, 0.4639], ["O", "2i", 0.2519, 0.4955, 0.7483], ["O", "2i", 0.2949, 0.7347, 0.93], ["O", "2i", 0.3084, 0.1718, 0.5223], ["O", "2i", 0.3216, 0.8693, 0.3965], ["O", "2i", 0.3809, 0.8081, 0.6665], ["O", "2i", 0.4035, 0.3642, 0.1508], ["O", "2i", 0.4276, 0.7322, 0.2005], ["O", "2i", 0.4755, 0.0459, 0.1723]], "relaxed_in": "r²SCAN+U (U = 2.3 eV on Co)", "starting_structure": "a calculated one from the Materials Project"}, "values": {"filled_shells": {"Co 3d": {"electrons_per_atom": 6.9, "centre_eV": -4.77, "lower_mark_eV": -8.0, "upper_mark_eV": -1.3}, "P 3p": {"electrons_per_atom": 1.1, "centre_eV": -6.21, "lower_mark_eV": -9.8, "upper_mark_eV": -2.9}, "O 2p": {"electrons_per_atom": 5.1, "centre_eV": -3.83, "lower_mark_eV": -7.8, "upper_mark_eV": -1.4}}, "shares_within_0.3_eV_of_the_valence_band_top_percent": {"Co 3d": 74, "O 2p": 25, "P 3p": 1, "the rest": 1}, "shares_within_0.3_eV_of_the_conduction_band_bottom_percent": {"Co 3d": 70, "O 2p": 28, "P 3p": 1, "the rest": 1}, "shares_of_the_highest_filled_state_percent": {"Co 3d": 72, "O 2p": 26, "P 3p": 1, "the rest": 1}, "shares_of_the_lowest_empty_state_percent": {"Co 3d": 70, "O 2p": 28, "P 3p": 1, "the rest": 1}}, "ground_state": {"method": "r²SCAN+U", "program": "our DFT code", "energy_above_hull_meV_per_atom": 80, "magnetic_order": "antiferromagnetic", "kind_of_order_is_decided_in_this_method": false}, "notes_on_the_results": {"notes": ["The remaining notes are on the crystal's structure and ground state.", "The crystal's relaxation began in space group P1 with 42 atoms in the primitive cell, and ended within 0.03 Å of the higher symmetry of space group P-1.", "The electrons with a U may settle in several states, and this is the lowest that a search found in this cell."]}, "run_times": {"this_property": ["Our DFT code, r²SCAN+U single point with density of states (84 atoms, 36 k-points, 200-point k-mesh for the density of states, spin-polarised): 70 min on 16 vCPUs (AMD EPYC)."]}}